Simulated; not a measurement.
{"title": "On fluorinated bixbyite In₂O₃(111), with 3.4 F per nm², one In atom takes 1 OH in exchange for the surface's halide", "sort": "ligand exchange", "process": "A model of a step in thermal atomic layer etching. Materials and reagents are varied systematically, so this pair needn't be a known or workable etch.", "surface": "fluorinated bixbyite In₂O₃(111), with 3.4 F per nm². The reacting atom is one of the top In atoms, chosen for its bonds to F. It starts with 3 O and 3 F as neighbours, of which no F is terminal.", "notation": "Each energy is that of its equation's right side less the left, so it's negative where energy is released. What isn't in square brackets is a gas.", "series": [{"series": "On fluorides and fluorinated surfaces, a metal atom takes 1 OH in exchange for the surface's halide", "what_changes": "the surface", "here": "fluorinated bixbyite In₂O₃(111), with 3.4 F per nm²"}, {"series": "On fluorinated bixbyite In₂O₃(111), with 3.4 F per nm², one In atom takes 1 of an anionic ligand in exchange for the surface's halide", "what_changes": "the ligand", "here": "OH"}, {"series": "On fluorinated bixbyite In₂O₃(111), with 3.4 F per nm², one In atom takes one OH after another", "what_changes": "their number", "here": 1}], "method": {"slab": "The slab was cut from the bulk crystal, with 3 trilayers, of which the lowest is held. Some of the top layer's O were each exchanged for two F, at places that were sought with the learned potential PET-MAD and ranked in r²SCAN+rVV10. Its back has the same ending, which is held too. For this record DFT relaxed all but the 43 held atoms of the slab's 126 (In₄₈O₆₆F₁₂), in a periodic cell of 14.32 by 14.32 Å at 120° (1.78 nm²) that is 27.5 Å high.", "dft": "Plane-wave PAW DFT in our DFT code, with a cutoff of 570 eV (around which the plane waves fade out), a 2×2 mesh of k-points shifted from Γ by 0.5 and 0.5 of a step, Gaussian smearing of 0.02 eV and a dipole correction. Each gas is one molecule in a box, at the same cutoff. Structures were converged on r²SCAN+rVV10's own forces, to 0.03 eV/Å unless a doubt says otherwise, by our optimiser, in which a learned potential only chooses the next point. Each energy is then a single point with a search for lower electronic states, magnetic ones included. The values in HSE06-D3(BJ), rev-vdW-DF2, RPBE and ωB97M-V are such single points on r²SCAN+rVV10's structures, and not those methods' own minima or saddles. RPBE has no dispersion term, so can put a state that dispersion binds, as it does a large adsorbed molecule, far too high. VASP 6.6.1 repeated r²SCAN+rVV10's single points, with its own PAW datasets and a cutoff of 600 eV.", "search": "Each changed surface was searched with the potential PET-MAD-S 1.6, learned from r²SCAN without spin, with D3(BJ) added, in 144 to 576 relaxations from random starts, short hot dynamics, ligands placed anew and hops of anions. Only forms in which every ligand is whole and bonded to the reacting atom, and no other metal atom has moved by over 1.6 Å, were counted. Those counts include a deeper search, from new starts and with more moves of anions, for the surface without its In atom and 3 F. The vacancy was also searched without the limit on moves, which gained 0.1 eV at most. Molecules' shapes and spins were searched with the learned potential OrbMol-v2. DFT relaxed the lowest one or few of each, and its own lowest is given. A lower form may exist."}, "known_errors": ["This sort missed our check against the temperatures at which chlorosilanes and TiCl₄ begin to etch fluoride powders, which tests only an order. Over 17 cases, the energy of an atom's whole removal from one flat face in r²SCAN+rVV10 put 28 of 38 like pairs (74%) in the measured order, where the mark was 75% and chance gives 50%. Those cases rest on seven slabs, and no other ligand or sort of surface was tested.", "A search with twice the effort and another seed led DFT to a form of one of the changed surfaces over 0.1 eV lower in 11 of 46 repeated cases (by up to 1.33 eV). Those repeats were made without any deeper search. On halides, slabs with 1.5 to 2.1 times the atoms changed 12 cases' energies by 0.076 eV on average (2.1% of their mean size), and by at most 0.22. VASP, on the same structures and where it found the same total moments, changed 26 cases' energies by 0.035 eV on average (1.3% of their mean size), and by at most 0.18. A finer k-mesh changed 24 cases' energies by 0.007 eV on average (0.2% of their mean size), and by at most 0.08.", "With two or more ligands on the atom, one search alone can miss a far lower form. ", "Molecules and crystals passed our check of the changes between like cases, against measured or tabulated enthalpies, which include the vibrations that these energies lack. r²SCAN+rVV10's mean errors, with their shares of the enthalpies' mean size, were 0.17 eV (5%) for 19 sublimations of halides, 0.10 eV (9%) for 13 gaseous dimers and adducts, 0.31 eV (33%) for 9 gas reactions that each exchange two to four F for Cl (half of it from InF₃ alone) and 0.33 eV (35%) for 4 reactions that form gaseous acetylacetonates. In the first two groups its values mostly lie above the enthalpies. On r²SCAN+rVV10's structures the four shares were 4, 8, 50 and 52% in HSE06-D3(BJ); 11, 10, 39 and 46% in rev-vdW-DF2; 43, 42, 41 and 53% in RPBE; 4, 5, 35 and 24% in ωB97M-V.", "Energies are electronic ones, extrapolated to no smearing, with no zero-point, thermal or entropy terms and no spin–orbit coupling. They hold for this slab and coverage, and the slab's size wasn't varied for this case.", "These are differences between minima. No barrier was calculated, nor any decomposition of the ligands, and each gas is the one written molecule, though some would condense or form larger ones."], "values": [{"quantity": "energy to take up the last ligand from its acid", "definition": "[the starting surface] + H₂O → [the surface with 1 OH on its In atom and 1 F fewer] + HF", "eV": {"r²SCAN+rVV10": 0.14, "HSE06-D3(BJ)": 0.09, "rev-vdW-DF2": 0.1, "RPBE": 0.21, "ωB97M-V": 0.12, "r²SCAN+rVV10 in VASP": 0.14}, "agreement": "The 4 methods with dispersion agree on the sign, and span 0.05 eV, or 36% of r²SCAN+rVV10's value. RPBE, without dispersion, has the same sign as r²SCAN+rVV10."}, {"quantity": "energy for the atom to leave with its ligands", "definition": "[the surface with 1 OH on its In atom and 1 F fewer] → [the surface without its In atom and 3 F] + InF₂(OH)", "eV": {"r²SCAN+rVV10": 6.75, "HSE06-D3(BJ)": 6.29, "rev-vdW-DF2": 5.64, "RPBE": 3.91, "ωB97M-V": 6.8, "r²SCAN+rVV10 in VASP": null}, "agreement": "The 4 methods with dispersion agree on the sign, and span 1.16 eV, or 17% of r²SCAN+rVV10's value. RPBE, without dispersion, has the same sign as r²SCAN+rVV10."}, {"quantity": "energy for the atom to leave as its plain halide", "definition": "[the starting surface] → [the surface without its In atom and 3 F] + InF₃", "eV": {"r²SCAN+rVV10": 6.65, "HSE06-D3(BJ)": 6.17, "rev-vdW-DF2": 5.54, "RPBE": 3.88, "ωB97M-V": 6.68, "r²SCAN+rVV10 in VASP": null}, "agreement": "The 4 methods with dispersion agree on the sign, and span 1.14 eV, or 17% of r²SCAN+rVV10's value. RPBE, without dispersion, has the same sign as r²SCAN+rVV10."}, {"quantity": "energy of the whole removal from this site", "definition": "[the starting surface] + H₂O → [the surface without its In atom and 3 F] + InF₂(OH) + HF", "eV": {"r²SCAN+rVV10": 6.89, "HSE06-D3(BJ)": 6.38, "rev-vdW-DF2": 5.74, "RPBE": 4.12, "ωB97M-V": 6.91, "r²SCAN+rVV10 in VASP": null}, "agreement": "The 4 methods with dispersion agree on the sign, and span 1.17 eV, or 17% of r²SCAN+rVV10's value. RPBE, without dispersion, has the same sign as r²SCAN+rVV10."}], "notes": ["VASP gave no energy for the surface without its In atom and 3 F. Its self-consistent calculation didn't converge in its time."], "states": {"about": "All of these are r²SCAN+rVV10's, unless a key names another method. An atom's number is its place in the cell, and a bonded neighbour is any atom within about 1.3 times the sum of the covalent radii. A slab's gap and edges are those of the whole thin slab at its k-points, surface states and underside included, so they aren't the material's own. Those points omit Γ, so they can overstate even the slab's gap, and serve only to compare states. Where a molecule has no bound empty level, its LUMO is a state of its box. The dipole is the whole cell's, and is positive where its positive end is on top. Numbers differ from state to state. Positions are those of the reacting atom, its ligands and their bonded neighbours, or of the atoms around a vacancy, with the vacuum along +z.", "each": [{"state": "the starting surface", "formula": "In₄₈O₆₆F₁₂", "bonded_neighbours_Å": {"In102": "O85 2.11, O86 2.11, O84 2.11, F122 2.22, F123 2.22, F121 2.22"}, "bonds_that_tie_it_to_the_surface_Å": {"In102": [2.11, 2.11, 2.11, 2.22, 2.22, 2.22]}, "bader_charges_e": {"In102": 2.03}, "gap_eV": {"r²SCAN+rVV10": 1.99, "HSE06-D3(BJ)": 2.96}, "band_edges_from_the_vacuum_eV": {"r²SCAN+rVV10": {"highest_filled": -7.25, "lowest_empty": -5.26}, "HSE06-D3(BJ)": {"highest_filled": -7.94, "lowest_empty": -4.98}}, "dipole_e_Å": 0.04, "positions_Å": "O84 15.99 0.97 12.30; O85 14.33 -1.93 12.30; O86 12.65 0.96 12.30; In102 14.32 0.00 13.16; F121 14.38 1.89 14.32; F122 12.66 -0.89 14.32; F123 15.92 -0.99 14.32"}, {"state": "the surface with 1 OH on its In atom and 1 F fewer", "formula": "In₄₈HO₆₇F₁₁", "other_starts_relaxed_by_dft_lie_higher_by_eV": [0.1, 0.49], "bonded_neighbours_Å": {"In102": "O85 2.11, O84 2.11, O86 2.12, O126 2.25, F121 2.23, F122 2.23"}, "bonds_that_tie_it_to_the_surface_Å": {"In102": [2.11, 2.11, 2.12, 2.23, 2.23]}, "ligands'_bonds_to_metal_atoms_Å": ["OH: O126–In100 2.43, O126–In102 2.25, O126–In109 2.30"], "rise_from_its_starting_place_Å": 0.01, "bader_charges_e": {"In102": 2.01, "O126": -1.25, "sum over the ligands": -0.66}, "gap_eV": {"r²SCAN+rVV10": 2.0, "HSE06-D3(BJ)": 2.96}, "band_edges_from_the_vacuum_eV": {"r²SCAN+rVV10": {"highest_filled": -7.01, "lowest_empty": -5.01}, "HSE06-D3(BJ)": {"highest_filled": -7.69, "lowest_empty": -4.73}}, "dipole_e_Å": 0.29, "positions_Å": "O84 15.99 0.97 12.29; O85 14.32 -1.92 12.31; O86 12.65 0.95 12.29; In100 12.63 3.05 13.11; In102 14.32 0.01 13.17; In109 16.21 2.92 13.45; F121 12.65 -0.88 14.34; F122 15.93 -1.00 14.34; O126 14.37 1.91 14.37; H127 14.27 1.85 15.33"}, {"state": "H₂O", "formula": "H₂O", "bonded_neighbours_Å": {"H1": "O2 0.96"}, "bader_charges_e": {"H1": 0.57, "O2": -1.14}}, {"state": "HF", "formula": "HF", "bonded_neighbours_Å": {"H1": "F2 0.92"}, "bader_charges_e": {"H1": 0.72, "F2": -0.72}}, {"state": "the surface without its In atom and 3 F", "formula": "In₄₇O₆₆F₉", "other_starts_relaxed_by_dft_lie_higher_by_eV": [0.38, 0.4, 0.47], "bonded_neighbours_Å": {"O86": "In110 2.06, In61 2.08, In100 2.13", "O85": "In109 2.06, In59 2.08, In101 2.13", "O84": "In108 2.06, In60 2.08, In99 2.13", "F120": "In110 2.12, In101 2.21", "F121": "In109 2.12, In99 2.21", "In110": "O86 2.06, O92 2.15, O89 2.15, O117 2.16, F120 2.12", "In109": "O85 2.06, O91 2.15, O88 2.15, O119 2.16, F121 2.12", "In108": "O84 2.06, O90 2.15, O87 2.15, O118 2.16, F122 2.12"}, "gap_eV": {"r²SCAN+rVV10": 1.71, "HSE06-D3(BJ)": 2.71}, "dipole_e_Å": 0.43, "positions_Å": "O84 16.06 0.93 12.23; O85 14.26 -1.97 12.23; O86 12.65 1.04 12.23; In108 16.14 2.71 13.27; In109 15.75 -2.93 13.27; In110 11.07 0.22 13.27; F120 12.13 -1.15 14.48; F121 16.41 -1.32 14.48"}, {"state": "InF₂(OH)", "formula": "InHOF₂", "bonded_neighbours_Å": {"In1": "F3 1.93, F2 1.94, O4 1.96"}, "bader_charges_e": {"In1": 1.96, "F2": -0.7, "F3": -0.69, "O4": -1.13}, "homo_lumo_gap_eV": {"r²SCAN+rVV10": 4.75, "HSE06-D3(BJ)": 5.97}, "positions_Å": "In1 8.10 7.83 8.07; F2 8.98 8.11 6.37; F3 6.81 6.40 8.10; O4 8.52 8.91 9.65; H5 9.19 9.57 9.45"}, {"state": "InF₃", "formula": "InF₃", "bonded_neighbours_Å": {"In1": "F4 1.92, F3 1.92, F2 1.92"}, "bader_charges_e": {"In1": 2.05, "F4": -0.68}}]}, "run_times": ["r²SCAN+rVV10 relaxation in our DFT code, with the learned potential PET-MAD choosing the steps, 12 runs (122 to 127 atoms): 87 to 200 s each on 16 vCPUs (AMD EPYC, Intel Xeon).", "r²SCAN+rVV10 single point in our DFT code, with a search for lower electronic states, 12 runs (122 to 127 atoms): 194 to 527 s each on 16 vCPUs (AMD EPYC, AMD EPYC 9755, Intel Xeon, Intel Xeon 6975P-C).", "search for low forms with the learned potential PET-MAD and D3(BJ), 5 runs (122 to 127 atoms): 1,455 to 3,901 s each on 16 vCPUs (AMD EPYC, Intel Xeon).", "search for low forms with the learned potential PET-MAD and D3(BJ) (126 atoms): 1,986 s on 32 vCPUs (AMD EPYC).", "rev-vdW-DF2 single point in our DFT code, with a search for lower electronic states, 4 runs (122 to 127 atoms): 163 to 253 s each on 16 vCPUs (AMD EPYC, Intel Xeon 6975P-C).", "RPBE single point in our DFT code, with a search for lower electronic states, 4 runs (122 to 127 atoms): 143 to 379 s each on 16 vCPUs (AMD EPYC, AMD EPYC 9755).", "HSE06-D3(BJ) single point in our DFT code, with a search for lower electronic states, 2 runs (122 to 126 atoms): 30 to 31 s each on one H200.", "ωB97M-V single point in our DFT code, with a search for lower electronic states, 2 runs (122 to 126 atoms): 99 to 112 s each on one H200.", "HSE06-D3(BJ) single point in our DFT code, with a search for lower electronic states, 2 runs (122 to 127 atoms): 34 to 37 s each on one H100.", "ωB97M-V single point in our DFT code, with a search for lower electronic states, 2 runs (122 to 127 atoms): 112 to 114 s each on one H100.", "search for a molecule's low forms with the learned potential OrbMol-v2, 4 runs (2 to 5 atoms): 8 to 28 s each on 8 vCPUs (AMD EPYC).", "r²SCAN+rVV10 relaxation of a molecule in our DFT code, with the learned potential OrbMol-v2 choosing the steps, 4 runs (2 to 5 atoms): 12 to 34 s each on 16 vCPUs (AMD EPYC, Intel Xeon).", "r²SCAN+rVV10 single point of a molecule in our DFT code, with a search for lower electronic states, 4 runs (2 to 5 atoms): 32 to 81 s each on 8 vCPUs (AMD EPYC, AMD EPYC 9755).", "rev-vdW-DF2 single point of a molecule in our DFT code, with a search for lower electronic states, 4 runs (2 to 5 atoms): 18 to 89 s each on 8 vCPUs (AMD EPYC, Intel Xeon).", "RPBE single point of a molecule in our DFT code, with a search for lower electronic states, 4 runs (2 to 5 atoms): 9 to 20 s each on 8 vCPUs (AMD EPYC, AMD EPYC 9755).", "HSE06-D3(BJ) single point of a molecule in our DFT code, with a search for lower electronic states, 4 runs (2 to 5 atoms): 19 to 48 s each on 8 vCPUs (AMD EPYC, AMD EPYC 9755).", "ωB97M-V single point of a molecule in our DFT code, with a search for lower electronic states, 3 runs (2 to 4 atoms): 58 to 66 s each on 8 vCPUs (AMD EPYC).", "a run of our DFT code that needed more memory (5 atoms): 152 s on 8 vCPUs (Intel Xeon).", "ωB97M-V single point of a molecule in our DFT code, with a search for lower electronic states (5 atoms): 144 s on 16 vCPUs (AMD EPYC 9755)."]}